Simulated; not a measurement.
{"formula": "Ti3Fe2Zn3", "space_group": "P-62m", "property": "magnetic ground state among collinear orders", "method": {"name": "r²SCAN", "program": "dft", "known_error": "On metals of V to Ni other than oxides and halides in our tests, it told rightly whether a magnet has a net moment or is an antiferromagnet in 82 of 96, made strong magnets' net moments 14% too large on average, and gave moments to 13 of 22 that have no magnetic order. Its competing phases and elements may have used any of our builds. Put on one zero, their energies agreed within 0.13 meV per atom in nine of ten, but about one magnetic run in fifty ended in another state."}, "notes": ["The moments are spins alone, and a site's is that within a sphere whose radius is about 0.4 of its atom's shortest bond.", "Moments that are too large can reverse the polarisation's sign, as they do in iron.", "r²SCAN puts the magnetic metals Cr, Fe and Co too low in energy beside many of their compounds, so one that has been made can seem unstable, most of all where that element is among its competing phases.", "In our tests r²SCAN made most magnetic metals' net moments too large, a few by over half. A weak moment can be several times too large, and even a large one may not be real."], "caution": "Some of these results are doubtful; see the notes after them.", "values": {"magnetic_order": "ferrimagnetic", "kind_of_order_is_decided_in_this_method": true, "net_moment_μB_per_formula_unit": 0.5, "magnetisation_T": 0.05, "site_moments_μB": {"Ti": -0.7, "Fe": 1.88}, "spin_polarisation_at_fermi_level_percent": -36, "list_of_orders": [{"order": "the ground state's order (spins opposed in all of the Fe–Ti pairs at 2.50 Å, none of the Fe–Fe pairs at 3.06 Å and none at 3.83 Å)", "energy_meV_per_magnetic_atom": 0}, {"order": "spins opposed in all of the Fe–Ti pairs at 2.50 Å, none of the Fe–Fe pairs at 3.06 Å and 1/3 at 3.83 Å (0.6 μB on only 2/3 of the Ti)", "energy_meV_per_magnetic_atom": 61}, {"order": "spins opposed in all of the Fe–Fe pairs at 3.06 Å and all at 3.83 Å (no moment on Ti and 1.2 μB on Fe)", "energy_meV_per_magnetic_atom": 147}]}, "structure": {"cell": {"a": 6.632, "c": 3.058}, "sites": [["Ti", "3f", 0.4254, 0, 0], ["Fe", "2d", "1/3", "2/3", 0.5], ["Zn", "3g", 0.7735, 0, 0.5]], "relaxed_in": "r²SCAN", "starting_structure": "a calculated one from the Alexandria database"}, "ground_state": {"method": "r²SCAN", "program": "dft", "energy_above_hull_meV_per_atom": 125}, "notes_on_the_results": {"notes": ["By their coarse meshes of k-points, the list's energies can be several meV off.", "The polarisation is averaged over about 0.1 eV, and is negative since it favours the minority spin.", "This is the lowest state found from 17 collinear starts. The list's distances and energies, per Fe, are from rougher runs with fewer k-points, on the structure relaxed from parallel spins. Some spins of a parallel start turned over by themselves, so there is no relaxed parallel state to compare with. The list leaves out further states, from +158 up."]}}